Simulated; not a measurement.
{"material": "amorphous Nb₁O₁.₅₂N₀.₆₅ on monolayer MoTe₂", "family": "amorphous insulators on monolayer channels", "design": {"channel": "MoTe2", "host": "Nb", "guest": null, "share": 0.5, "nitrogen": 0.3}, "what": "one periodic stack of amorphous Nb₁O₁.₅₂N₀.₆₅ and monolayer MoTe₂, with two interfaces", "formula": "Mo12Nb44H8N30O69Te24", "method": "A stack is periodic, with one perfect trigonal prismatic sheet of 12 formula units between the two faces of a film of the insulator. The film was melted and quenched alone by the learned potential PET-MAD, with every mass set to 25 u, and four hydrogens on each face, which extra anions balance (two H₂O in an oxide). Restraints kept it within 21 Å, the anions apart, and each hydrogen on an anion near its face. That potential, with D3's dispersion, laid the sheet on the film and set the stack's height. Then r²SCAN+rVV10 relaxed its atoms for up to about eight steps at Γ, and r²SCAN at one other k-point lined up the sheet and the film's middle by the potentials at their atoms. The insulator's edges are medians over 6 cells of the glass alone, which PET-MAD quenched and r²SCAN relaxed. They are from PBE0 with 1/ε∞ of exact exchange, in one snapshot of PET-MAD's zero-point and 300 K vibrations. The sheet is cut from the 2H crystal, as r²SCAN+rVV10 relaxes that. Its edges are the free sheet's in HSE06, each moved as spin–orbit coupling moves r²SCAN's. The code is our DFT code, but for the crystal, the spin–orbit shifts and the glass's ε∞, which are VASP's.", "check_against_measurements": {"summary": "This method failed its check, against 20 barriers for holes by photoemission on MoS₂ and WS₂ of one or more layers. A change of insulator was 1.31 eV off (root mean square), where 0.5 was allowed and predicting no change gives 1.28. The values were 1.0 eV off, and the worst, one each of TiO₂ and ZnO, 2.5 eV. Three changes of channel on silica were 0.95 eV off, against 0.57. Six conduction edges by internal photoemission were from 0.4 eV too low to 1.4 eV too high. These figures are from before hydrogen was tethered to the anions in the melt. The channel's gap, which the barrier for electrons subtracts, is unchecked, as are the density, the permittivity and the bonds.", "properties": {}}, "caveats": ["The barriers rest on the dipoles of the film's faces, which the potential and the assumed amount of hydrogen set, and the standard errors leave that out. The potential feels no long-range field, and nothing keeps a film unpolarised. So a stack's barriers are for the film's middle, between faces whose own can differ by 2 eV. An insulator that is grown on a sheet may meet it quite differently, and its screening of the sheet's gap isn't included.", "A stack has a gap if r²SCAN gives it over 0.3 eV at its one k-point. The others are averaged in, and the mean is unsound if they are the majority.", "By our own rule, a cell is partly crystallised if its cations' strongest Bragg peak is over half a perfect crystal's. Glassy ones have 0.15 to 0.4 of it, and some lie between.", "The hybrid's gaps of these glasses can miss those of real films by about 2 eV either way. Silica's is 9.9 eV against a measured 8.9 (Afanas'ev and Stesmans, 2000).", "The quick quench leaves defects in some films, such as molecules of water, or silicon with under four anions."], "this_stack": {"electron_barrier_ev": -0.517, "hole_barrier_ev": 2.748, "r2scan_gap_at_one_k_point_ev": 0.417}, "mean_of_all_stacks": {"electron_barrier_ev": -0.351, "hole_barrier_ev": 2.582, "percent_with_a_gap": 81.25}, "partly_crystallised": false, "strongest_bragg_peak_of_the_cations": 0.262, "closest_pair_across_without_hydrogen": {"atoms": "Te–O", "angstrom": 3.02}, "hydrogens_on_no_anion": 0, "oxygens_with_two_or_more_hydrogens": 0, "quench_ps": 14.4, "structure_from_learned_potential": {"lattice_angstrom": [[12.271, 0.0, 0.0], [-6.135, 10.627, 0.0], [0.0, 0.0, 27.253]], "sites_fractional": [["Mo", 0.1639, 0.6707, 0.0678], ["Te", 0.8318, 0.3392, 0.0016], ["Te", 0.83, 0.339, 0.1323], ["Mo", 0.3307, 0.0046, 0.0674], ["Te", 0.9983, 0.6725, 0.0015], ["Te", 0.9975, 0.6719, 0.1338], ["Mo", 0.167, 0.1729, 0.0674], ["Te", 0.8297, 0.8358, 0.0026], ["Te", 0.8321, 0.8393, 0.1339], ["Mo", 0.331, 0.5052, 0.0672], ["Te", 0.9996, 0.1736, 0.0026], ["Te", 0.0001, 0.1727, 0.1323], ["Mo", 0.4976, 0.8386, 0.0677], ["Te", 0.1651, 0.5053, 0.001], ["Te", 0.1654, 0.5052, 0.1337], ["Mo", 0.4981, 0.3387, 0.0674], ["Te", 0.1638, 0.005, 0.0012], ["Te", 0.1654, 0.0057, 0.1335], ["Mo", 0.664, 0.6716, 0.0687], ["Te", 0.3321, 0.3394, 0.0008], ["Te", 0.3324, 0.3395, 0.1334], ["Mo", 0.8312, 0.0047, 0.0674], ["Te", 0.4992, 0.6732, 0.0023], ["Te", 0.4959, 0.6711, 0.1337], ["Mo", 0.664, 0.1709, 0.067], ["Te", 0.3297, 0.8365, 0.0018], ["Te", 0.3306, 0.838, 0.1336], ["Mo", 0.8312, 0.5068, 0.0674], ["Te", 0.497, 0.1713, 0.0013], ["Te", 0.4978, 0.1714, 0.133], ["Mo", 0.9981, 0.8388, 0.0678], ["Te", 0.6641, 0.5065, 0.0019], ["Te", 0.664, 0.5042, 0.1339], ["Mo", 0.9994, 0.3405, 0.0676], ["Te", 0.6648, 0.0038, 0.0011], ["Te", 0.6644, 0.0049, 0.133], ["Nb", 0.6883, 0.5212, 0.3031], ["Nb", 0.3254, 0.7283, 0.5035], ["N", 0.5625, 0.1315, 0.7036], ["Nb", 0.6494, 0.8447, 0.7961], ["Nb", 0.4217, 0.5415, 0.3235], ["Nb", 0.2972, 0.8767, 0.8455], ["O", 0.6102, 0.9391, 0.7515], ["Nb", 0.0325, 0.4828, 0.5669], ["O", 0.3535, 0.9867, 0.7893], ["O", 0.4619, 0.2494, 0.6135], ["O", 0.5886, 0.5054, 0.833], ["N", 0.6146, 0.5986, 0.3396], ["O", 0.7898, 0.8208, 0.4991], ["N", 0.297, 0.6462, 0.4417], ["Nb", 0.5041, 0.7027, 0.6097], ["N", 0.4311, 0.4111, 0.7053], ["O", 0.9009, 0.6509, 0.5202], ["O", 0.9141, 0.4785, 0.4266], ["Nb", 0.2781, 0.9625, 0.3299], ["O", 0.5272, 0.9376, 0.3899], ["N", 0.0841, 0.3577, 0.5788], ["Nb", 0.2784, 0.2242, 0.4734], ["N", 0.1648, 0.9017, 0.8681], ["O", 0.9959, 0.3018, 0.6861], ["O", 0.1334, 0.9552, 0.7559], ["Nb", 0.209, 0.3245, 0.5645], ["O", 0.1036, 0.4054, 0.4378], ["O", 0.6461, 0.8017, 0.2384], ["N", 0.1324, 0.2251, 0.8729], ["N", 0.2261, 0.1931, 0.7708], ["Nb", 0.1976, 0.9006, 0.4555], ["Nb", 0.0813, 0.3881, 0.2944], ["O", 0.4709, 0.247, 0.781], ["N", 0.4641, 0.0952, 0.3264], ["O", 0.9725, 0.3117, 0.2362], ["O", 0.7597, 0.0261, 0.3432], ["O", 0.9842, 0.9667, 0.8187], ["Nb", 0.9139, 0.7707, 0.4765], ["Nb", 0.6876, 0.1075, 0.7252], ["Nb", 0.8607, 0.956, 0.3763], ["N", 0.4473, 0.9674, 0.8877], ["Nb", 0.3617, 0.2968, 0.65], ["O", 0.9274, 0.0021, 0.9142], ["Nb", 0.6469, 0.6413, 0.412], ["O", 0.5742, 0.5777, 0.4792], ["O", 0.4577, 0.5841, 0.2609], ["Nb", 0.0494, 0.0721, 0.7582], ["O", 0.3902, 0.6943, 0.5625], ["N", 0.6523, 0.8016, 0.411], ["Nb", 0.5059, 0.41, 0.77], ["Nb", 0.5981, 0.0567, 0.3423], ["N", 0.2808, 0.8458, 0.2855], ["N", 0.1876, 0.2293, 0.63], ["Nb", 0.3697, 0.5389, 0.7302], ["O", 0.8323, 0.8885, 0.31], ["O", 0.2533, 0.7068, 0.8532], ["O", 0.3387, 0.1372, 0.6882], ["N", 0.3126, 0.4333, 0.5036], ["O", 0.0158, 0.537, 0.6224], ["O", 0.6824, 0.3382, 0.4536], ["N", 0.1159, 0.4392, 0.8158], ["Nb", 0.2848, 0.4638, 0.4397], ["Nb", 0.9563, 0.7208, 0.3706], ["N", 0.9688, 0.3764, 0.3424], ["N", 0.3659, 0.3568, 0.323], ["O", 0.0272, 0.0732, 0.3737], ["O", 0.3889, 0.4162, 0.5942], ["O", 0.4318, 0.3047, 0.5038], ["O", 0.1012, 0.2432, 0.2962], ["O", 0.2684, 0.0784, 0.447], ["Nb", 0.2524, 0.6901, 0.3076], ["Nb", 0.1996, 0.2184, 0.3448], ["Nb", 0.1854, 0.322, 0.8139], ["Nb", 0.1685, 0.6076, 0.7932], ["O", 0.8744, 0.4109, 0.5318], ["O", 0.6038, 0.9927, 0.2794], ["N", 0.4077, 0.7139, 0.3356], ["N", 0.0105, 0.1973, 0.7857], ["O", 0.2269, 0.4729, 0.3418], ["Nb", 0.0078, 0.1762, 0.6488], ["O", 0.3103, 0.653, 0.7565], ["Nb", 0.7383, 0.9503, 0.2751], ["O", 0.5723, 0.3629, 0.2658], ["O", 0.1275, 0.6468, 0.358], ["Nb", 0.4866, 0.5956, 0.8477], ["N", 0.9889, 0.0558, 0.6934], ["Nb", 0.7399, 0.3802, 0.3885], ["O", 0.0272, 0.517, 0.7474], ["O", 0.764, 0.6363, 0.2501], ["Nb", 0.4607, 0.2614, 0.3162], ["Nb", 0.7156, 0.0337, 0.5994], ["Nb", 0.7391, 0.6568, 0.7968], ["O", 0.7672, 0.5842, 0.4418], ["O", 0.0665, 0.9111, 0.4956], ["N", 0.8302, 0.5434, 0.3417], ["O", 0.4121, 0.5395, 0.9039], ["O", 0.1632, 0.5556, 0.262], ["O", 0.7718, 0.8031, 0.7629], ["O", 0.8782, 0.2004, 0.8859], ["O", 0.828, 0.0253, 0.4385], ["O", 0.1304, 0.7528, 0.7912], ["N", 0.4527, 0.5757, 0.4034], ["O", 0.5017, 0.7633, 0.8363], ["O", 0.2775, 0.9049, 0.3943], ["O", 0.2987, 0.8685, 0.4975], ["Nb", 0.4639, 0.7479, 0.4042], ["Nb", 0.0541, 0.8476, 0.8151], ["N", 0.2587, 0.113, 0.3209], ["O", 0.8527, 0.0701, 0.2331], ["O", 0.6796, 0.5186, 0.7512], ["O", 0.5369, 0.6453, 0.764], ["O", 0.769, 0.9822, 0.8295], ["Nb", 0.0507, 0.4877, 0.3948], ["Nb", 0.7055, 0.9043, 0.4781], ["N", 0.3705, 0.4462, 0.8025], ["O", 0.8953, 0.0904, 0.5966], ["Nb", 0.3143, 0.1023, 0.7549], ["O", 0.074, 0.845, 0.333], ["N", 0.0435, 0.7508, 0.432], ["O", 0.7708, 0.1029, 0.6696], ["O", 0.203, 0.4105, 0.7323], ["O", 0.512, 0.8209, 0.4789], ["N", 0.2522, 0.2946, 0.4142], ["O", 0.7075, 0.0096, 0.5287], ["Nb", 0.5225, 0.48, 0.535], ["O", 0.1517, 0.1813, 0.5217], ["O", 0.588, 0.6327, 0.578], ["O", 0.6247, 0.1221, 0.5995], ["N", 0.5851, 0.3617, 0.3628], ["O", 0.8942, 0.6931, 0.8232], ["Nb", 0.7767, 0.4718, 0.5011], ["O", 0.4145, 0.62, 0.6673], ["O", 0.6777, 0.7246, 0.8482], ["O", 0.1616, 0.6191, 0.5284], ["N", 0.6561, 0.4509, 0.5455], ["N", 0.6191, 0.87, 0.6213], ["O", 0.8173, 0.2539, 0.7603], ["O", 0.7137, 0.2264, 0.3641], ["Nb", 0.9359, 0.0917, 0.8639], ["N", 0.8599, 0.7955, 0.3998], ["Nb", 0.9961, 0.3494, 0.7521], ["Nb", 0.4871, 0.112, 0.6383], ["O", 0.3677, 0.9612, 0.6274], ["H", 0.7484, 0.7045, 0.2426], ["H", 0.901, 0.1652, 0.2334], ["H", 0.9408, 0.3519, 0.2146], ["H", 0.5678, 0.7184, 0.2453], ["H", 0.5064, 0.9325, 0.8917], ["H", 0.1784, 0.2148, 0.9019], ["H", 0.4939, 0.0616, 0.8931], ["H", 0.8586, 0.2281, 0.9159]]}, "structure_after_r2scan": {"lattice_angstrom": [[12.271, 0.0, 0.0], [-6.135, 10.627, 0.0], [0.0, 0.0, 27.253]], "sites_fractional": [["Mo", 0.1462, 0.6773, 0.0692], ["Te", 0.8113, 0.3462, 0.0034], ["Te", 0.8116, 0.3468, 0.1349], ["Mo", 0.3084, 0.0089, 0.0693], ["Te", 0.9782, 0.6788, 0.0037], ["Te", 0.9786, 0.6795, 0.1345], ["Mo", 0.1503, 0.1784, 0.0686], ["Te", 0.8086, 0.8423, 0.0035], ["Te", 0.813, 0.8454, 0.1353], ["Mo", 0.309, 0.5096, 0.0685], ["Te", 0.9797, 0.1808, 0.0055], ["Te", 0.9822, 0.1803, 0.1326], ["Mo", 0.4783, 0.8484, 0.0696], ["Te", 0.1454, 0.5125, 0.0018], ["Te", 0.1463, 0.5124, 0.1356], ["Mo", 0.4794, 0.3476, 0.0691], ["Te", 0.1458, 0.0114, 0.0019], ["Te", 0.1452, 0.012, 0.1358], ["Mo", 0.645, 0.677, 0.0701], ["Te", 0.3133, 0.3456, 0.0022], ["Te", 0.3127, 0.3458, 0.1354], ["Mo", 0.8093, 0.0094, 0.0694], ["Te", 0.4787, 0.6808, 0.0043], ["Te", 0.4756, 0.6778, 0.1345], ["Mo", 0.6466, 0.1774, 0.0695], ["Te", 0.3102, 0.8438, 0.0032], ["Te", 0.3106, 0.8445, 0.1359], ["Mo", 0.8088, 0.5119, 0.0693], ["Te", 0.4782, 0.1776, 0.0042], ["Te", 0.4775, 0.1777, 0.1345], ["Mo", 0.9795, 0.8482, 0.0688], ["Te", 0.6445, 0.5132, 0.0026], ["Te", 0.6435, 0.5109, 0.1362], ["Mo", 0.9803, 0.3506, 0.0692], ["Te", 0.6458, 0.0118, 0.0029], ["Te", 0.6452, 0.0117, 0.136], ["Nb", 0.6864, 0.5202, 0.3022], ["Nb", 0.328, 0.7309, 0.5043], ["N", 0.5766, 0.1253, 0.7023], ["Nb", 0.6662, 0.8436, 0.7967], ["Nb", 0.4163, 0.5386, 0.3255], ["Nb", 0.3087, 0.8774, 0.8465], ["O", 0.6327, 0.9387, 0.7501], ["Nb", 0.0346, 0.4848, 0.5659], ["O", 0.3662, 0.9844, 0.7883], ["O", 0.4727, 0.2489, 0.6133], ["O", 0.6007, 0.5006, 0.8293], ["N", 0.6135, 0.5968, 0.3405], ["O", 0.7866, 0.8162, 0.4981], ["N", 0.2975, 0.6491, 0.4421], ["Nb", 0.5071, 0.7004, 0.6089], ["N", 0.4373, 0.4059, 0.7035], ["O", 0.9002, 0.6494, 0.5199], ["O", 0.9164, 0.4825, 0.4256], ["Nb", 0.2788, 0.9622, 0.3289], ["O", 0.5259, 0.9375, 0.3916], ["N", 0.0911, 0.3637, 0.5778], ["Nb", 0.2764, 0.2211, 0.4718], ["N", 0.1775, 0.9057, 0.8668], ["O", 0.0102, 0.3059, 0.6851], ["O", 0.1429, 0.9516, 0.7546], ["Nb", 0.2089, 0.3185, 0.5664], ["O", 0.1052, 0.4087, 0.4405], ["O", 0.6394, 0.7953, 0.2397], ["N", 0.1501, 0.2218, 0.8732], ["N", 0.2403, 0.1902, 0.7703], ["Nb", 0.1971, 0.8988, 0.4547], ["Nb", 0.0732, 0.3862, 0.2918], ["O", 0.4828, 0.2419, 0.7788], ["N", 0.462, 0.0934, 0.3267], ["O", 0.9479, 0.3082, 0.2403], ["O", 0.7554, 0.0238, 0.3428], ["O", 0.9954, 0.9646, 0.8179], ["Nb", 0.9141, 0.7694, 0.4762], ["Nb", 0.7052, 0.1066, 0.7244], ["Nb", 0.8607, 0.9585, 0.375], ["N", 0.4572, 0.9718, 0.8883], ["Nb", 0.3656, 0.2885, 0.6496], ["O", 0.9457, 0.0079, 0.9169], ["Nb", 0.6485, 0.6426, 0.4114], ["O", 0.5739, 0.572, 0.477], ["O", 0.4537, 0.5832, 0.2634], ["Nb", 0.0611, 0.0718, 0.759], ["O", 0.391, 0.6941, 0.5636], ["N", 0.6506, 0.8011, 0.41], ["Nb", 0.5154, 0.4035, 0.7677], ["Nb", 0.596, 0.0528, 0.3422], ["N", 0.277, 0.8421, 0.2848], ["N", 0.1894, 0.2272, 0.6311], ["Nb", 0.3804, 0.5366, 0.7298], ["O", 0.8273, 0.8852, 0.3104], ["O", 0.269, 0.708, 0.8548], ["O", 0.3482, 0.1307, 0.6864], ["N", 0.3148, 0.4288, 0.5037], ["O", 0.0154, 0.5376, 0.6212], ["O", 0.686, 0.3412, 0.4504], ["N", 0.1349, 0.4396, 0.8184], ["Nb", 0.2845, 0.4623, 0.4406], ["Nb", 0.9528, 0.7212, 0.3704], ["N", 0.9703, 0.3758, 0.3446], ["N", 0.3688, 0.3569, 0.3243], ["O", 0.0263, 0.0788, 0.3715], ["O", 0.3911, 0.4059, 0.5926], ["O", 0.4321, 0.2988, 0.5007], ["O", 0.1077, 0.2514, 0.293], ["O", 0.2611, 0.0747, 0.4434], ["Nb", 0.2519, 0.6877, 0.3074], ["Nb", 0.1999, 0.2196, 0.3425], ["Nb", 0.2011, 0.3194, 0.8153], ["Nb", 0.1843, 0.606, 0.7964], ["O", 0.8767, 0.4097, 0.531], ["O", 0.5952, 0.9846, 0.28], ["N", 0.4089, 0.7176, 0.3363], ["N", 0.0256, 0.1981, 0.786], ["O", 0.2258, 0.4754, 0.3418], ["Nb", 0.0072, 0.1681, 0.651], ["O", 0.3232, 0.6499, 0.7576], ["Nb", 0.7308, 0.9446, 0.2747], ["O", 0.5669, 0.3647, 0.264], ["O", 0.1314, 0.6486, 0.3585], ["Nb", 0.4994, 0.5917, 0.8458], ["N", 0.9964, 0.0479, 0.6941], ["Nb", 0.7449, 0.3791, 0.3856], ["O", 0.0426, 0.5156, 0.7505], ["O", 0.7611, 0.6394, 0.2516], ["Nb", 0.4607, 0.2604, 0.3142], ["Nb", 0.7264, 0.033, 0.5984], ["Nb", 0.7487, 0.6505, 0.793], ["O", 0.7737, 0.591, 0.4409], ["O", 0.0681, 0.9089, 0.4953], ["N", 0.8298, 0.5436, 0.3408], ["O", 0.4271, 0.5362, 0.9017], ["O", 0.1615, 0.5515, 0.2618], ["O", 0.7824, 0.7994, 0.7606], ["O", 0.8957, 0.2038, 0.8839], ["O", 0.8274, 0.0245, 0.4375], ["O", 0.1479, 0.755, 0.7921], ["N", 0.4504, 0.5751, 0.4037], ["O", 0.5152, 0.7596, 0.8348], ["O", 0.2762, 0.9029, 0.3929], ["O", 0.3022, 0.8717, 0.4968], ["Nb", 0.4633, 0.7478, 0.4043], ["Nb", 0.066, 0.8446, 0.8139], ["N", 0.255, 0.1106, 0.32], ["O", 0.8475, 0.0652, 0.2338], ["O", 0.6875, 0.5132, 0.747], ["O", 0.5467, 0.6397, 0.762], ["O", 0.7822, 0.9786, 0.8314], ["Nb", 0.0549, 0.4895, 0.3951], ["Nb", 0.7056, 0.9034, 0.4776], ["N", 0.3826, 0.4409, 0.8004], ["O", 0.9053, 0.086, 0.5954], ["Nb", 0.3246, 0.095, 0.7538], ["O", 0.0701, 0.8416, 0.3324], ["N", 0.0437, 0.7489, 0.4313], ["O", 0.7919, 0.1072, 0.668], ["O", 0.2125, 0.4068, 0.7329], ["O", 0.5139, 0.8203, 0.4799], ["N", 0.25, 0.295, 0.4135], ["O", 0.7152, 0.0108, 0.528], ["Nb", 0.5217, 0.4735, 0.5329], ["O", 0.1548, 0.178, 0.5218], ["O", 0.5842, 0.6272, 0.5751], ["O", 0.6395, 0.1245, 0.5995], ["N", 0.5892, 0.3595, 0.3598], ["O", 0.9051, 0.689, 0.8187], ["Nb", 0.7811, 0.4707, 0.4991], ["O", 0.42, 0.6148, 0.6662], ["O", 0.6912, 0.7193, 0.8454], ["O", 0.1635, 0.6227, 0.5283], ["N", 0.6571, 0.447, 0.5427], ["N", 0.6254, 0.8686, 0.6202], ["O", 0.8346, 0.2519, 0.7589], ["O", 0.7146, 0.2229, 0.3619], ["Nb", 0.9504, 0.09, 0.8652], ["N", 0.8605, 0.799, 0.4003], ["Nb", 0.014, 0.3495, 0.752], ["Nb", 0.4994, 0.112, 0.6375], ["O", 0.3822, 0.9617, 0.6241], ["H", 0.7506, 0.7082, 0.2398], ["H", 0.8889, 0.1596, 0.2351], ["H", 0.9122, 0.3383, 0.2155], ["H", 0.5613, 0.7103, 0.2464], ["H", 0.5178, 0.9405, 0.8964], ["H", 0.192, 0.205, 0.9022], ["H", 0.4891, 0.0585, 0.9031], ["H", 0.8871, 0.2256, 0.9171]]}, "definitions": "The barrier for holes is the channel's valence edge less the insulator's, and that for electrons is the insulator's conduction edge less the channel's. By our own rule, the glass's valence edge passes over one filled level for every 20 anions, which in oxides usually puts it 0.2 to 0.7 eV under the highest, and with nitrogen can put it further. Its conduction edge passes over up to as many empty levels that are spread over fewer than ten atoms.", "run_times": ["r²SCAN and HSE06 on the channel in our DFT code, 2 runs (3 to 12 atoms): 17 to 235 s each on 16 vCPUs (AMD EPYC, Intel Xeon).", "melt, quench and vibrations of the glass with PET-MAD, 6 runs (102 atoms): 967 to 1,585 s each on 4 vCPUs (AMD EPYC, Intel Xeon).", "r²SCAN relaxation of the glass in our DFT code, 6 runs (102 atoms): 136 to 446 s each on 16 vCPUs (AMD EPYC).", "levels of the glass in our DFT code, once with HSE06 and twice with dielectric-dependent PBE0, 6 runs (102 atoms): 248 to 392 s each on 16 vCPUs (AMD EPYC).", "melt and quench of the film with PET-MAD, 16 runs (151 atoms): 1,880 to 4,474 s each on 4 vCPUs (AMD EPYC).", "relaxation of the sheet on the film with PET-MAD and D3, 16 runs (187 atoms): 391 to 806 s each on 4 vCPUs (AMD EPYC).", "r²SCAN+rVV10 relaxation of the stack in our DFT code, 16 runs (187 atoms): 112 to 681 s each on 16 vCPUs (AMD EPYC, Intel Xeon)."]}